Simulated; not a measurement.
{"formula": "Sc3SiN", "space_group": "P4/mbm", "property": "magnetic ground state among collinear orders", "method": {"name": "r²SCAN", "program": "dft", "known_error": "On metals with no moment on V to Ni or in an f shell in our tests, it told rightly whether a magnet has a net moment or is an antiferromagnet in 4 of 7, gave moments to 7 of 18 that have no magnetic order, and made weak magnets' moments several times too large. Its competing phases and elements may have used one too. Put on one zero, their energies agreed within 0.13 meV per atom in nine of ten, but about one magnetic run in fifty ended in another state."}, "notes": ["The moments are spins alone, and a site's is that within a sphere whose radius is about 0.4 of its atom's shortest bond.", "A label such as Sc1 counts that element's sites, in the structure's order."], "caution": "Some of these results are doubtful; see the notes after them.", "values": {"magnetic_order": "ferromagnetic", "kind_of_order_is_decided_in_this_method": true, "net_moment_μB_per_formula_unit": 0.73, "magnetisation_T": 0.1, "site_moments_μB": {"Sc1": 0.03, "Sc2": 0.14, "Si": -0.03}, "spin_polarisation_at_fermi_level_percent": -15, "list_of_orders": [{"order": "parallel spins", "energy_meV_per_magnetic_atom": -7.6}, {"order": "no moments", "energy_meV_per_magnetic_atom": 0}]}, "structure": {"cell": {"a": 6.074, "c": 4.424}, "sites": [["Sc", "2a", 0, 0, 0], ["Sc", "4h", 0.2018, 0.7018, 0.5], ["Si", "2d", 0, 0.5, 0], ["N", "2b", 0, 0, 0.5]], "relaxed_in": "r²SCAN", "starting_structure": "a calculated one, made by putting other elements into a structure from the Materials Project or the Crystallography Open Database and relaxing it with the learned potential PET-OMat"}, "ground_state": {"method": "r²SCAN", "program": "dft", "energy_above_hull_meV_per_atom": 66}, "notes_on_the_results": {"notes": ["By their coarse meshes of k-points, the list's energies can be several meV off.", "The polarisation is averaged over about 0.1 eV, and is negative since it favours the minority spin.", "The pairs that N bridges at over 140° are Sc–N–Sc at 4.37 Å (180°). DFT often gives a metal weak moments that the real one lacks, so this one's may not be real.", "This is the lowest state found from eight collinear starts. The list's distances and energies, per magnetic atom, are from rougher runs with fewer k-points, on the structure relaxed from parallel spins. With the two compared states relaxed and with the full k-points, the best other state lies 8.9 meV per magnetic atom higher. The atoms that count as magnetic here are 2/3 of the Sc."]}}